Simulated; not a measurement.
{"formula": "TiMnRhGe", "space_group": "F-43m", "property": "a calculation that gave no result", "of": {"calculation": "a search for hops corrected by DFT", "settings": {"ion": "Ge", "by": "interstitial", "charge": 0, "directions": 1}}, "method": {"name": "a search for hops corrected by DFT, for the crystal as relaxed in r²SCAN", "program": "UPET 0.3.1, and the DFT code"}, "notes": ["The remaining notes are on the crystal's structure and ground state.", "In an intermetallic compound, boride, carbide or silicide of a transition metal, the gap in r²SCAN can be too wide as well as too narrow."], "structure": {"cell": {"a": 5.942}, "sites": [["Ti", "4a", 0, 0, 0], ["Mn", "4c", 0.25, 0.25, 0.25], ["Rh", "4d", 0.75, 0.75, 0.75], ["Ge", "4b", 0.5, 0.5, 0.5]], "relaxed_in": "r²SCAN", "starting_structure": "a calculated one from the Open Quantum Materials Database"}, "ground_state": {"method": "r²SCAN", "program": "dft", "energy_above_hull_meV_per_atom": 134, "magnetic_order": "none"}, "notes_on_the_results": {"notes": ["No barrier is given for interstitial Ge in a neutral cell, since DFT didn't settle the saddle in 10 steps from the learned potential's structure. The search ran in the learned potential PET-MAD, in a supercell of 64 atoms that repeats every 10.3 Å, with the crystal's lattice held. The supercell is neutral, but its interstitial may pass charge to the crystal's bands, and a real one may be charged. As the potential relaxes it in this supercell, without DFT, the interstitial can rest in several forms. Form A is a pair of Ge atoms 2.10 Å apart that share one Ge site. Form B, which is 0.10 eV higher, is a pair of Ge atoms 2.13 Å apart that share one Ge site. In r²SCAN, form A is the lowest, and form B is 0.28 eV higher. Energies are counted from the interstitial's lowest form, and the potential's values, in the same supercell, are in brackets. Those values, all of the potential's other figures below and the lengths of the hops come from structures that the potential relaxed and DFT didn't. The interstitial's hop calculated in r²SCAN is one from form B to form B, in which 3 atoms move together, by 3.35, 1.06 and 1.06 Å, with its saddle at 0.80 eV (0.84). DFT's steps broke off before they had settled the saddle at 0.80 eV, so that energy is only the last step's, and is no result. The potential's own energies, on structures that it relaxed and DFT didn't, give 0.84 eV in this supercell. Taken as they stand, DFT's give a path in the ac plane at 0.80 eV. That figure comes from a run that broke down, so it is no result. The potential's own figures are also in doubt, since the interstitial's forms shift against each other by 0.31 eV between supercells of 64 and 256 atoms. Within one search, any second potential only recalculates the energies, with no atom moved, and its figures aren't given here."]}, "run_times": {"this_calculation": ["The learned potential PET-MAD, relaxations and nudged elastic bands for an interstitial's hops, then single points of the smaller cell in PET-OMat (65 atoms, at least 17 paths, minima and saddles relaxed again with 257 atoms): 46 min on 16 vCPUs (AMD EPYC).", "The learned potential PET-MAD, finite-difference Hessian to precondition DFT's steps, 3 runs (65 atoms): 54 to 55 s each on 4 vCPUs (AMD EPYC), summing to 2.7 min.", "r²SCAN single point, 16 runs (65 atoms, 2×2×2 k-mesh, spin-polarised): 21 s to 2.5 min each on 16 vCPUs (AMD EPYC), summing to 19 min.", "Together these used 18 vCPU-hours."]}}